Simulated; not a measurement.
{"formula": "CaAs2O6", "space_group": "P-31m", "property": "point defect", "of": {"defect": "interstitial O"}, "method": {"name": "DD-RSH-CAM supercell at one k-point, with the atoms held where r²SCAN left them after a search in PBEsol, and corrected for its size", "program": "VASP 6.6.1, with our DFT code for the band gap and the permittivities, and pydefect 0.10.1 for the correction", "known_error": "This sort of defect wasn't checked systematically, but donors' levels deeper than 0.1 eV were 0.4 eV from measured ones on average, and anion vacancies' 0.2 eV."}, "notes": ["Charges from +4 to −2 were calculated, in a supercell of 72 atoms whose images lie 9.7 Å apart. There, at one mean-value k-point, away from Γ, VASP relaxed 23 defect structures with PBEsol, and then, with r²SCAN, the best at each charge that the defect held. A relaxation stops, often at its first step in the second functional, once it is predicted to gain under 4 meV more in the first or 8 meV in the second, and that gain is counted. One that runs out of steps may have up to 50 meV left. The size correction (after Kumagai and Oba) uses a static permittivity of 7.0 to 11.1 by axis.", "Each charge's spin was chosen in PBEsol, at a k-point that splits degenerate levels, so a higher one may be the true one. Only its likeliest places were calculated, so a lower one may have been missed. Only the nearest neighbours are listed, so longer bonds may be left out.", "In our tests on nine oxides of Zn, Cd or main-group metals, DD-RSH-CAM's gap was always wider than the measured one, by 0.7 eV on average. So this gap may be too wide, and levels may lie nearer one edge or both than is given.", "The remaining notes are on the crystal's structure and ground state.", "The gap in r²SCAN is typically 20 to 30% too narrow, by our tests."], "caution": "Some of these results are doubtful; see the notes after them.", "values": {"host_band_gap_eV": 7.68, "stable_charges": null, "transition_levels": [{"charges": "+3/+1", "above_valence_band_eV": null, "below_conduction_band_eV": null}, {"charges": "+1/0", "above_valence_band_eV": 3.21, "below_conduction_band_eV": 4.46}, {"charges": "0/-2", "above_valence_band_eV": 6.43, "below_conduction_band_eV": 1.25}]}, "structure": {"cell": {"a": 4.841, "c": 5.098}, "sites": [["Ca", "1a", 0, 0, 0], ["As", "2d", "1/3", "2/3", 0.5], ["O", "6k", 0.3769, 0, 0.2981]], "relaxed_in": "r²SCAN", "starting_structure": "a calculated one from the Materials Project"}, "ground_state": {"method": "r²SCAN", "program": "our DFT code", "energy_above_hull_meV_per_atom": 0, "magnetic_order": "none"}, "notes_on_the_results": {"notes": ["VASP then ran DD-RSH-CAM on seven of the defect's structures and on the perfect cell, with the atoms held. Those are the states that were stable in r²SCAN or might become so, and the hybrid hasn't tested any other charge. The valence-band top is the perfect cell's highest level, moved by r²SCAN's step from its k-point to the true top, and the gap of 7.7 eV is DD-RSH-CAM's by our DFT code. DD-RSH-CAM's share of exact exchange falls from 100% at short range to 30% at long range, which is the inverse of the crystal's electronic permittivity, and is half way between at 0.3 Å.", "At a charge of +2 it was run only without spin, between two states that have spin. So a lower state there may have been missed, and the level that skips it isn't settled.", "As the Fermi level rises through the gap, the defect's charge seems to go from +3 to +1, then 0, then −2. (+3/+1) isn't settled, and came out 2.18 eV above the valence-band top and 5.49 eV below the conduction-band bottom. It takes more than one electron at once (negative U), and there the charge +2 lies 0.39 eV higher. (+1/0) lies 3.21 eV above the valence-band top and 4.46 eV below the conduction-band bottom. (0/−2) lies 6.43 eV above the valence-band top and 1.25 eV below the conduction-band bottom. It takes more than one electron at once (negative U), and there the charge −1 lies 0.14 eV higher.", "Counting from the valence-band top, the study from r²SCAN's energies, in HSE06's gap of 5.7 eV, has (+3/+2) at 0.81 eV; (+2/+1) at 0.92 eV; (+1/0) at 1.72 eV; (0/−2) at 4.69 eV. That puts (+3/+2) 4.90 eV, (+2/+1) 4.79 eV, (+1/0) 3.99 eV and (0/−2) 1.02 eV below HSE06's conduction-band bottom.", "At a charge of −2, it has 2 As at 1.90 Å, 1 O at 2.21 Å and 2 Ca at 2.47 Å, and one O atom has moved 0.9 Å away from it. At a charge of 0, it has 1 O at 1.50 Å. At a charge of +1, with one unpaired electron and 76% of the atoms' spin on one O, it has 1 O at 1.34 Å. At a charge of +3, with one unpaired electron and 94% of the atoms' spin on two O, it has 2 O at 1.27 to 1.48 Å, and one O atom has moved 1.0 Å towards it.", "At a charge of +3, DD-RSH-CAM leaves a force of 2.7 eV/Å, net of any in the perfect cell, on an atom, so that state might gain up to some tenths of an eV by relaxing."]}, "run_times": {"this_property": ["Our DFT code, r²SCAN DFPT permittivity and Born charges with their ground state (9 atoms, 5×5×5 k-mesh, further k-points of its own for the field's response): 15 s on 4 vCPUs (AMD EPYC).", "Our DFT code, RPA@r²SCAN dielectric matrix at one q-point with its ground state (9 atoms, 2×2×2 k-mesh, 929 empty bands, 150 eV screening cutoff): 19 s on 16 vCPUs (AMD EPYC).", "Our DFT code, DD-RSH-CAM single point (9 atoms, 4×4×4 k-mesh): 12 s on 16 vCPUs (AMD EPYC).", "Our DFT code, DD-RSH-CAM's screened stand-in single point with band energies (9 atoms, 4×4×4 k-mesh, bands at 4 k-points): 24 s on 16 vCPUs (AMD EPYC).", "Our DFT code, r²SCAN single point (9 atoms, 5×5×5 k-mesh): 6 s on 4 vCPUs (AMD EPYC).", "Our DFT code, HSE06 single point with band energies (9 atoms, 4×4×4 k-mesh, bands at 4 k-points): 21 s on 16 vCPUs (AMD EPYC).", "Our DFT code, r²SCAN single point with band energies (9 atoms, 6×6×6 k-mesh, bands at 4 k-points): 7 s on 4 vCPUs (AMD EPYC).", "Our DFT code, r²SCAN DFPT Γ-point phonons, permittivity and Born charges with their ground state (9 atoms, 5×5×5 k-mesh, further k-points of its own for the field's response): 11 s on 16 vCPUs (AMD EPYC).", "pydefect, finite-size charge corrections, 30 runs: 2 to 4 s each on 4 vCPUs, summing to 75 s.", "Its runs, timed or not, include those on the perfect crystal, and the semilocal search for the defect's structures."]}}